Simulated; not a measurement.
{"series": "Ions by the loss of OMe from AlMe₃₋ₙ(OMe)ₙ, in the gas", "what_changes": "the number of Me ligands that OMe replaces, n", "about": "These values are gathered from the members' own records, and the series may have further members that aren't given here. A pair of members is compared in the methods that have both. The methods disagree on it if two put it in opposite orders, each by more than any stated margin, and it's otherwise too close to tell if one is within that margin. Signs are counted likewise. A percentage is null where the mean size is within the margin. Agreement between methods doesn't show that they're right.", "quantities": [{"quantity": "the threshold at 0 K of dissociative attachment, with the electron on what is lost, in eV", "methods_and_checks": ["A threshold is the least energy that an electron has to bring for the parts at rest, with no barrier or resonance calculated, and a negative one means that the step gives out energy. Single points in PySCF, in a triple-zeta basis with diffuse functions (quadruple zeta for CCSD(T)), on ωB97X-D3(BJ) structures, with a shared spin–orbit shift and, unless the value is vertical, zero-point energy. A member may never have been made. Each ion has the lowest form that any start reached. Other isomers weren't searched for, and may lie lower. Thresholds of attachment aren't checked against measurements."], "members": [{"member": "e⁻ + AlMe2(OMe) → AlMe2 + OCH3⁻", "ωB97M-V": 3.58, "PBE0-D3(BJ)": 3.33, "r²SCAN-D4": 3.33, "B2GP-PLYP-D3(BJ)": 3.51, "CCSD(T)": 3.55}, {"member": "e⁻ + AlMe(OMe)2 → AlMe(OMe) + OCH3⁻", "ωB97M-V": 3.49, "PBE0-D3(BJ)": 3.25, "r²SCAN-D4": 3.23, "B2GP-PLYP-D3(BJ)": 3.43, "CCSD(T)": 3.47}, {"member": "e⁻ + Al(OMe)3 → Al(OMe)2 + OCH3⁻", "ωB97M-V": 3.47, "PBE0-D3(BJ)": 3.21, "r²SCAN-D4": 3.19, "B2GP-PLYP-D3(BJ)": 3.39, "CCSD(T)": 3.43}], "agreement": {"margin": 0.05, "all methods": {"on_each_member's_sign": {"agree": 3, "disagree": 0}, "on_each_pair's_order": {"agree": 2, "disagree": 0, "too_close_to_tell": 1}}, "PBE0-D3(BJ) against ωB97M-V": {"on_each_member's_sign": {"agree": 3, "disagree": 0}, "on_each_pair's_order": {"agree": 2, "disagree": 0, "too_close_to_tell": 1}, "mean_difference": -0.25, "mean_absolute_difference_as_percent_of_the_mean_size": 7.1, "mean_absolute_difference_in_changes_between_members_as_percent_of_their_mean_size": 18.2}, "r²SCAN-D4 against ωB97M-V": {"on_each_member's_sign": {"agree": 3, "disagree": 0}, "on_each_pair's_order": {"agree": 2, "disagree": 0, "too_close_to_tell": 1}, "mean_difference": -0.263, "mean_absolute_difference_as_percent_of_the_mean_size": 7.5, "mean_absolute_difference_in_changes_between_members_as_percent_of_their_mean_size": 27.3}, "B2GP-PLYP-D3(BJ) against ωB97M-V": {"on_each_member's_sign": {"agree": 3, "disagree": 0}, "on_each_pair's_order": {"agree": 2, "disagree": 0, "too_close_to_tell": 1}, "mean_difference": -0.07, "mean_absolute_difference_as_percent_of_the_mean_size": 2.0, "mean_absolute_difference_in_changes_between_members_as_percent_of_their_mean_size": 18.2}, "CCSD(T) against ωB97M-V": {"on_each_member's_sign": {"agree": 3, "disagree": 0}, "on_each_pair's_order": {"agree": 2, "disagree": 0, "too_close_to_tell": 1}, "mean_difference": -0.03, "mean_absolute_difference_as_percent_of_the_mean_size": 0.9, "mean_absolute_difference_in_changes_between_members_as_percent_of_their_mean_size": 18.2}}}, {"quantity": "the threshold at 0 K of dissociative ionisation, in eV", "methods_and_checks": ["A threshold is the least energy that an electron has to bring for the parts at rest, with no barrier or resonance calculated, and a negative one means that the step gives out energy. Single points in PySCF, in a triple-zeta basis with diffuse functions (quadruple zeta for CCSD(T)), on ωB97X-D3(BJ) structures, with a shared spin–orbit shift and, unless the value is vertical, zero-point energy. A member may never have been made. Each ion has the lowest form that any start reached. Other isomers weren't searched for, and may lie lower. The check that follows covers only the members that are marked as within it. On 16 measured thresholds of dissociative ionisation (of halomethanes, three hydrides and three carbonyls), ωB97M-V is off by a mean of 0.25 eV (2.1%), which passes the limit of 3% that was set beforehand, as do its trends."], "members": [{"member": "e⁻ + AlMe2(OMe) → AlMe2⁺ + OCH3 + 2 e⁻", "ωB97M-V": 11.03, "PBE0-D3(BJ)": 10.9, "r²SCAN-D4": 10.98, "B2GP-PLYP-D3(BJ)": 11.11, "CCSD(T)": 11.26}, {"member": "e⁻ + AlMe(OMe)2 → AlMe(OMe)⁺ + OCH3 + 2 e⁻", "ωB97M-V": 11.2, "PBE0-D3(BJ)": 11.1, "r²SCAN-D4": 11.15, "B2GP-PLYP-D3(BJ)": 11.25, "CCSD(T)": 11.39}, {"member": "e⁻ + Al(OMe)3 → Al(OMe)2⁺ + OCH3 + 2 e⁻", "ωB97M-V": 11.64, "PBE0-D3(BJ)": 11.54, "r²SCAN-D4": 11.56, "B2GP-PLYP-D3(BJ)": 11.65, "CCSD(T)": 11.77}], "agreement": {"margin": 0.05, "all methods": {"on_each_member's_sign": {"agree": 3, "disagree": 0}, "on_each_pair's_order": {"agree": 3, "disagree": 0}}, "PBE0-D3(BJ) against ωB97M-V": {"on_each_member's_sign": {"agree": 3, "disagree": 0}, "on_each_pair's_order": {"agree": 3, "disagree": 0}, "mean_difference": -0.11, "mean_absolute_difference_as_percent_of_the_mean_size": 1.0, "mean_absolute_difference_in_changes_between_members_as_percent_of_their_mean_size": 4.9}, "r²SCAN-D4 against ωB97M-V": {"on_each_member's_sign": {"agree": 3, "disagree": 0}, "on_each_pair's_order": {"agree": 3, "disagree": 0}, "mean_difference": -0.06, "mean_absolute_difference_as_percent_of_the_mean_size": 0.5, "mean_absolute_difference_in_changes_between_members_as_percent_of_their_mean_size": 4.9}, "B2GP-PLYP-D3(BJ) against ωB97M-V": {"on_each_member's_sign": {"agree": 3, "disagree": 0}, "on_each_pair's_order": {"agree": 3, "disagree": 0}, "mean_difference": 0.0467, "mean_absolute_difference_as_percent_of_the_mean_size": 0.4, "mean_absolute_difference_in_changes_between_members_as_percent_of_their_mean_size": 11.5}, "CCSD(T) against ωB97M-V": {"on_each_member's_sign": {"agree": 3, "disagree": 0}, "on_each_pair's_order": {"agree": 3, "disagree": 0}, "mean_difference": 0.183, "mean_absolute_difference_as_percent_of_the_mean_size": 1.6, "mean_absolute_difference_in_changes_between_members_as_percent_of_their_mean_size": 16.4}}}, {"quantity": "the threshold at 0 K of dissociative attachment, with the electron on what remains, in eV", "methods_and_checks": ["A threshold is the least energy that an electron has to bring for the parts at rest, with no barrier or resonance calculated, and a negative one means that the step gives out energy. Single points in PySCF, in a triple-zeta basis with diffuse functions (quadruple zeta for CCSD(T)), on ωB97X-D3(BJ) structures, with a shared spin–orbit shift and, unless the value is vertical, zero-point energy. A member may never have been made. Each ion has the lowest form that any start reached. Other isomers weren't searched for, and may lie lower. Thresholds of attachment aren't checked against measurements."], "members": [{"member": "e⁻ + AlMe2(OMe) → AlMe2⁻ + OCH3", "ωB97M-V": 4.11, "PBE0-D3(BJ)": 3.93, "r²SCAN-D4": 4.0, "B2GP-PLYP-D3(BJ)": 4.21, "CCSD(T)": 4.11}, {"member": "e⁻ + AlMe(OMe)2 → AlMe(OMe)⁻ + OCH3", "ωB97M-V": 3.8, "PBE0-D3(BJ)": 3.62, "r²SCAN-D4": 3.69, "B2GP-PLYP-D3(BJ)": 3.93, "CCSD(T)": 3.84}, {"member": "e⁻ + Al(OMe)3 → Al(OMe)2⁻ + OCH3", "ωB97M-V": 3.34, "PBE0-D3(BJ)": 3.18, "r²SCAN-D4": 3.25, "B2GP-PLYP-D3(BJ)": 3.52, "CCSD(T)": 3.45}], "agreement": {"margin": 0.05, "all methods": {"on_each_member's_sign": {"agree": 3, "disagree": 0}, "on_each_pair's_order": {"agree": 3, "disagree": 0}}, "PBE0-D3(BJ) against ωB97M-V": {"on_each_member's_sign": {"agree": 3, "disagree": 0}, "on_each_pair's_order": {"agree": 3, "disagree": 0}, "mean_difference": -0.173, "mean_absolute_difference_as_percent_of_the_mean_size": 4.6, "mean_absolute_difference_in_changes_between_members_as_percent_of_their_mean_size": 2.6}, "r²SCAN-D4 against ωB97M-V": {"on_each_member's_sign": {"agree": 3, "disagree": 0}, "on_each_pair's_order": {"agree": 3, "disagree": 0}, "mean_difference": -0.103, "mean_absolute_difference_as_percent_of_the_mean_size": 2.8, "mean_absolute_difference_in_changes_between_members_as_percent_of_their_mean_size": 2.6}, "B2GP-PLYP-D3(BJ) against ωB97M-V": {"on_each_member's_sign": {"agree": 3, "disagree": 0}, "on_each_pair's_order": {"agree": 3, "disagree": 0}, "mean_difference": 0.137, "mean_absolute_difference_as_percent_of_the_mean_size": 3.6, "mean_absolute_difference_in_changes_between_members_as_percent_of_their_mean_size": 10.4}, "CCSD(T) against ωB97M-V": {"on_each_member's_sign": {"agree": 3, "disagree": 0}, "on_each_pair's_order": {"agree": 3, "disagree": 0}, "mean_difference": 0.05, "mean_absolute_difference_as_percent_of_the_mean_size": 1.3, "mean_absolute_difference_in_changes_between_members_as_percent_of_their_mean_size": 14.3}}}]}